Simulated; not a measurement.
{"series": "the passivants of one O vacancy (at O143, a vacancy of O) in a stack of SiO₂ on relaxed Si₀.₅Ge₀.₅(001), by the passivant", "what_changes": "the passivant", "about": "These values are gathered from the members' own records, and the series may have further members that aren't given here. A pair of members is compared in the methods that have both. The methods disagree on it if two put it in opposite orders, each by more than any stated margin, and it's otherwise too close to tell if one is within that margin. Signs are counted likewise. A percentage is null where the mean size is within the margin. Agreement between methods doesn't show that they're right.", "quantities": [{"quantity": "the binding energy against the free atoms or radicals, in eV, with the Fermi level at mid-gap in Si₀.₅Ge₀.₅", "methods_and_checks": ["Plane-wave PAW DFT, with waves that fade out about a cutoff of 510 eV and end at 561, the one k-point (¼, ¼, ¼) and 0.01 eV of Gaussian smearing. The meta-GGA r²SCAN and the screened hybrid HSE06 each relaxed all the atoms, at a fixed lattice. The learned potential PET-MAD proposed the forms. Each defect is in its lowest held charge, and a group such as OH is whole unless a note says otherwise. A layer's band edges are calculated apart, in the same functional on a k-mesh, and lined up by the potential at its inner atoms. They are the bulk material's, and lack a thin layer's confinement, though a monolayer's are those of the lone sheet. A crystal's have r²SCAN's shift from spin–orbit coupling, which nothing else has, and a glass's lie in the tails of its bands. Against 10 measured activation energies of H₂'s reaction with dangling bonds and of the H's loss, with zero-point terms, HSE06 was 0.35 eV off on average (16% of their size). That missed our marks, but beat predicting no change between like cases. The others' mean misses were: HISS 0.36 eV (17%), r²SCAN 0.39 eV (18%). At the Si and Ge of a channel, its barriers counted from H₂ in the gas were on average 0.33 eV too low (21%), and its energies to free an H atom 0.48 eV too high (18%). Some of the measured barriers count from H₂ dissolved in the oxide, which could move that first error by 0.1 eV (6%) either way. Those are all in Si, SiGe, SiC or SiO₂, and no other material's, passivant's or step's energy was checked. r²SCAN's anharmonic X–H stretches were on average 2.6% from 12 measured ones, some of them on free surfaces. That failed our check, as it did no better between like cases than predicting no change. Against 10 measured levels of dangling bonds at Si and SiC under SiO₂, HSE06 was 0.58 eV off on average (28% of the gap). That failed our check, as it did no better between like cases than predicting no change. On Si its +1/0 levels were on average 0.31 eV too low (28%), and its 0/−1 levels 0.13 eV too high (12%). On SiC those of a C adatom over a second-layer C, which may not be the measured centre, were 2.01 eV too high (62%). Against 46 measured levels of main-group defects in bulk crystals, placed in the middle of such stacks' channels, HSE06 gave a value for 43, and was 0.13 eV off on average (7% of the gap). That missed our marks, but beat predicting no change between like cases. Against 24 measured levels of transition metals placed likewise, HSE06 was 0.18 eV off on average (13% of the gap). That passed our check. Against 9 measured levels in insulators, which are less surely assigned, HSE06 gave a value for 7, and was 0.54 eV off on average (8% of the insulator's calculated gap), mostly too low. That missed our marks, but beat predicting no change between like cases. Against 36 measured valence offsets at insulators, HSE06 was 0.73 eV off on average (36% of their size), mostly too low. That missed our marks, but beat predicting no change between like cases. HSE06's isotropic hyperfine couplings were a median of 22% from 9 measured ones. That missed our marks, but beat predicting no change between like cases. For SiO₂ on relaxed Si₀.₅Ge₀.₅(001), the HSE06 barrier for electrons from Si₀.₅Ge₀.₅ into amorphous SiO₂, as a mean over its interfaces, is 0.82 eV (27%) under one laboratory's measurement. "], "members": [{"member": "2 F", "HSE06": 9.6, "HISS": 9.85, "r²SCAN": 10.03}, {"member": "2 H", "note": "In HSE06's charge +2 the passivant has left the vacancy's neighbours, and bonds only to O150 and O201. That charge's energies and levels are those of the open vacancy with the passivant beside it. In HSE06's charge +1 the passivant has left the vacancy's neighbours, and bonds only to O150 and O201. That charge's energies and levels are those of the open vacancy with the passivant beside it.", "HSE06": 4.48, "HISS": 4.59, "r²SCAN": 4.64}, {"member": "F", "note": "At mid-gap HSE06 has the charge 0 when bare, and +1 with the passivant.", "HSE06": 3.71, "HISS": 3.88, "r²SCAN": 3.92}, {"member": "H", "note": "At mid-gap HSE06 has the charge 0 when bare, and −1 with the passivant.", "HSE06": 1.31, "HISS": 1.16, "r²SCAN": 1.52}], "agreement": {"margin": 0.05, "all methods": {"on_each_member's_sign": {"agree": 4, "disagree": 0}, "on_each_pair's_order": {"agree": 6, "disagree": 0}}, "HISS against HSE06": {"on_each_member's_sign": {"agree": 4, "disagree": 0}, "on_each_pair's_order": {"agree": 6, "disagree": 0}, "mean_difference": 0.095, "mean_absolute_difference_as_percent_of_the_mean_size": 3.6, "mean_absolute_difference_in_changes_between_members_as_percent_of_their_mean_size": 4.9}, "r²SCAN against HSE06": {"on_each_member's_sign": {"agree": 4, "disagree": 0}, "on_each_pair's_order": {"agree": 6, "disagree": 0}, "mean_difference": 0.252, "mean_absolute_difference_as_percent_of_the_mean_size": 5.3, "mean_absolute_difference_in_changes_between_members_as_percent_of_their_mean_size": 3.2}}}, {"quantity": "the energy that passivation takes up, in eV, with atoms exchanged with their elements and the Fermi level at mid-gap in Si₀.₅Ge₀.₅", "methods_and_checks": ["Plane-wave PAW DFT, with waves that fade out about a cutoff of 510 eV and end at 561, the one k-point (¼, ¼, ¼) and 0.01 eV of Gaussian smearing. The meta-GGA r²SCAN and the screened hybrid HSE06 each relaxed all the atoms, at a fixed lattice. The learned potential PET-MAD proposed the forms. Each defect is in its lowest held charge, and a group such as OH is whole unless a note says otherwise. A layer's band edges are calculated apart, in the same functional on a k-mesh, and lined up by the potential at its inner atoms. They are the bulk material's, and lack a thin layer's confinement, though a monolayer's are those of the lone sheet. A crystal's have r²SCAN's shift from spin–orbit coupling, which nothing else has, and a glass's lie in the tails of its bands. Against 10 measured activation energies of H₂'s reaction with dangling bonds and of the H's loss, with zero-point terms, HSE06 was 0.35 eV off on average (16% of their size). That missed our marks, but beat predicting no change between like cases. The others' mean misses were: HISS 0.36 eV (17%), r²SCAN 0.39 eV (18%). At the Si and Ge of a channel, its barriers counted from H₂ in the gas were on average 0.33 eV too low (21%), and its energies to free an H atom 0.48 eV too high (18%). Some of the measured barriers count from H₂ dissolved in the oxide, which could move that first error by 0.1 eV (6%) either way. Those are all in Si, SiGe, SiC or SiO₂, and no other material's, passivant's or step's energy was checked. r²SCAN's anharmonic X–H stretches were on average 2.6% from 12 measured ones, some of them on free surfaces. That failed our check, as it did no better between like cases than predicting no change. Against 10 measured levels of dangling bonds at Si and SiC under SiO₂, HSE06 was 0.58 eV off on average (28% of the gap). That failed our check, as it did no better between like cases than predicting no change. On Si its +1/0 levels were on average 0.31 eV too low (28%), and its 0/−1 levels 0.13 eV too high (12%). On SiC those of a C adatom over a second-layer C, which may not be the measured centre, were 2.01 eV too high (62%). Against 46 measured levels of main-group defects in bulk crystals, placed in the middle of such stacks' channels, HSE06 gave a value for 43, and was 0.13 eV off on average (7% of the gap). That missed our marks, but beat predicting no change between like cases. Against 24 measured levels of transition metals placed likewise, HSE06 was 0.18 eV off on average (13% of the gap). That passed our check. Against 9 measured levels in insulators, which are less surely assigned, HSE06 gave a value for 7, and was 0.54 eV off on average (8% of the insulator's calculated gap), mostly too low. That missed our marks, but beat predicting no change between like cases. Against 36 measured valence offsets at insulators, HSE06 was 0.73 eV off on average (36% of their size), mostly too low. That missed our marks, but beat predicting no change between like cases. HSE06's isotropic hyperfine couplings were a median of 22% from 9 measured ones. That missed our marks, but beat predicting no change between like cases. For SiO₂ on relaxed Si₀.₅Ge₀.₅(001), the HSE06 barrier for electrons from Si₀.₅Ge₀.₅ into amorphous SiO₂, as a mean over its interfaces, is 0.82 eV (27%) under one laboratory's measurement. "], "members": [{"member": "2 F", "HSE06": -8.04, "HISS": -8.55, "r²SCAN": -8.32}, {"member": "2 H", "note": "In HSE06's charge +2 the passivant has left the vacancy's neighbours, and bonds only to O150 and O201. That charge's energies and levels are those of the open vacancy with the passivant beside it. In HSE06's charge +1 the passivant has left the vacancy's neighbours, and bonds only to O150 and O201. That charge's energies and levels are those of the open vacancy with the passivant beside it.", "HSE06": 0.05, "HISS": -0.07, "r²SCAN": 0.03}, {"member": "F", "note": "At mid-gap HSE06 has the charge 0 when bare, and +1 with the passivant.", "HSE06": -2.93, "HISS": -3.23, "r²SCAN": -3.07}, {"member": "H", "note": "At mid-gap HSE06 has the charge 0 when bare, and −1 with the passivant.", "HSE06": 0.96, "HISS": 1.1, "r²SCAN": 0.81}], "agreement": {"margin": 0.05, "all methods": {"on_each_member's_sign": {"agree": 3, "disagree": 0, "too_close_to_tell": 1}, "on_each_pair's_order": {"agree": 6, "disagree": 0}}, "HISS against HSE06": {"on_each_member's_sign": {"agree": 3, "disagree": 0, "too_close_to_tell": 1}, "on_each_pair's_order": {"agree": 6, "disagree": 0}, "mean_difference": -0.198, "mean_absolute_difference_as_percent_of_the_mean_size": 8.9, "mean_absolute_difference_in_changes_between_members_as_percent_of_their_mean_size": 7.1}, "r²SCAN against HSE06": {"on_each_member's_sign": {"agree": 3, "disagree": 0, "too_close_to_tell": 1}, "on_each_pair's_order": {"agree": 6, "disagree": 0}, "mean_difference": -0.148, "mean_absolute_difference_as_percent_of_the_mean_size": 4.9, "mean_absolute_difference_in_changes_between_members_as_percent_of_their_mean_size": 2.6}}}, {"quantity": "the level +1/0 with the passivant, in eV over the valence edge of Si₀.₅Ge₀.₅", "methods_and_checks": ["Plane-wave PAW DFT, with waves that fade out about a cutoff of 510 eV and end at 561, the one k-point (¼, ¼, ¼) and 0.01 eV of Gaussian smearing. The meta-GGA r²SCAN and the screened hybrid HSE06 each relaxed all the atoms, at a fixed lattice. The learned potential PET-MAD proposed the forms. Each defect is in its lowest held charge, and a group such as OH is whole unless a note says otherwise. A layer's band edges are calculated apart, in the same functional on a k-mesh, and lined up by the potential at its inner atoms. They are the bulk material's, and lack a thin layer's confinement, though a monolayer's are those of the lone sheet. A crystal's have r²SCAN's shift from spin–orbit coupling, which nothing else has, and a glass's lie in the tails of its bands. Against 10 measured activation energies of H₂'s reaction with dangling bonds and of the H's loss, with zero-point terms, HSE06 was 0.35 eV off on average (16% of their size). That missed our marks, but beat predicting no change between like cases. The others' mean misses were: HISS 0.36 eV (17%), r²SCAN 0.39 eV (18%). At the Si and Ge of a channel, its barriers counted from H₂ in the gas were on average 0.33 eV too low (21%), and its energies to free an H atom 0.48 eV too high (18%). Some of the measured barriers count from H₂ dissolved in the oxide, which could move that first error by 0.1 eV (6%) either way. Those are all in Si, SiGe, SiC or SiO₂, and no other material's, passivant's or step's energy was checked. r²SCAN's anharmonic X–H stretches were on average 2.6% from 12 measured ones, some of them on free surfaces. That failed our check, as it did no better between like cases than predicting no change. Against 10 measured levels of dangling bonds at Si and SiC under SiO₂, HSE06 was 0.58 eV off on average (28% of the gap). That failed our check, as it did no better between like cases than predicting no change. On Si its +1/0 levels were on average 0.31 eV too low (28%), and its 0/−1 levels 0.13 eV too high (12%). On SiC those of a C adatom over a second-layer C, which may not be the measured centre, were 2.01 eV too high (62%). Against 46 measured levels of main-group defects in bulk crystals, placed in the middle of such stacks' channels, HSE06 gave a value for 43, and was 0.13 eV off on average (7% of the gap). That missed our marks, but beat predicting no change between like cases. Against 24 measured levels of transition metals placed likewise, HSE06 was 0.18 eV off on average (13% of the gap). That passed our check. Against 9 measured levels in insulators, which are less surely assigned, HSE06 gave a value for 7, and was 0.54 eV off on average (8% of the insulator's calculated gap), mostly too low. That missed our marks, but beat predicting no change between like cases. Against 36 measured valence offsets at insulators, HSE06 was 0.73 eV off on average (36% of their size), mostly too low. That missed our marks, but beat predicting no change between like cases. HSE06's isotropic hyperfine couplings were a median of 22% from 9 measured ones. That missed our marks, but beat predicting no change between like cases. For SiO₂ on relaxed Si₀.₅Ge₀.₅(001), the HSE06 barrier for electrons from Si₀.₅Ge₀.₅ into amorphous SiO₂, as a mean over its interfaces, is 0.82 eV (27%) under one laboratory's measurement. "], "members": [{"member": "2 H", "note": "In HSE06 these two charges are never the lowest together. In HSE06's charge +2 the passivant has left the vacancy's neighbours, and bonds only to O150 and O201. That charge's energies and levels are those of the open vacancy with the passivant beside it. In HSE06's charge +1 the passivant has left the vacancy's neighbours, and bonds only to O150 and O201. That charge's energies and levels are those of the open vacancy with the passivant beside it.", "HSE06": -2.97, "HISS": -3.05, "TASK": -3.98, "r²SCAN": -3.24}, {"member": "F", "note": "In HSE06 these two charges are never the lowest together.", "HSE06": 0.52, "HISS": 0.7, "TASK": 0.04, "r²SCAN": 0.26}, {"member": "H", "note": "In HSE06 these two charges are never the lowest together.", "HSE06": 0.58, "HISS": 0.72, "TASK": 0.38, "r²SCAN": 0.36}], "agreement": {"margin": 0.05, "HISS against HSE06": {"on_each_member's_sign": {"agree": 3, "disagree": 0}, "on_each_pair's_order": {"agree": 2, "disagree": 0, "too_close_to_tell": 1}, "mean_difference": 0.08, "mean_absolute_difference_as_percent_of_the_mean_size": 9.8, "mean_absolute_difference_in_changes_between_members_as_percent_of_their_mean_size": 7.3}, "TASK against HSE06": {"on_each_member's_sign": {"agree": 2, "disagree": 0, "too_close_to_tell": 1}, "on_each_pair's_order": {"agree": 3, "disagree": 0}, "mean_difference": -0.563, "mean_absolute_difference_as_percent_of_the_mean_size": 41.5, "mean_absolute_difference_in_changes_between_members_as_percent_of_their_mean_size": 22.8}, "r²SCAN against HSE06": {"on_each_member's_sign": {"agree": 3, "disagree": 0}, "on_each_pair's_order": {"agree": 3, "disagree": 0}, "mean_difference": -0.25, "mean_absolute_difference_as_percent_of_the_mean_size": 18.4, "mean_absolute_difference_in_changes_between_members_as_percent_of_their_mean_size": 1.4}}}, {"quantity": "the level +1/−1 with the passivant, in eV over the valence edge of Si₀.₅Ge₀.₅", "methods_and_checks": ["Plane-wave PAW DFT, with waves that fade out about a cutoff of 510 eV and end at 561, the one k-point (¼, ¼, ¼) and 0.01 eV of Gaussian smearing. The meta-GGA r²SCAN and the screened hybrid HSE06 each relaxed all the atoms, at a fixed lattice. The learned potential PET-MAD proposed the forms. Each defect is in its lowest held charge, and a group such as OH is whole unless a note says otherwise. A layer's band edges are calculated apart, in the same functional on a k-mesh, and lined up by the potential at its inner atoms. They are the bulk material's, and lack a thin layer's confinement, though a monolayer's are those of the lone sheet. A crystal's have r²SCAN's shift from spin–orbit coupling, which nothing else has, and a glass's lie in the tails of its bands. Against 10 measured activation energies of H₂'s reaction with dangling bonds and of the H's loss, with zero-point terms, HSE06 was 0.35 eV off on average (16% of their size). That missed our marks, but beat predicting no change between like cases. The others' mean misses were: HISS 0.36 eV (17%), r²SCAN 0.39 eV (18%). At the Si and Ge of a channel, its barriers counted from H₂ in the gas were on average 0.33 eV too low (21%), and its energies to free an H atom 0.48 eV too high (18%). Some of the measured barriers count from H₂ dissolved in the oxide, which could move that first error by 0.1 eV (6%) either way. Those are all in Si, SiGe, SiC or SiO₂, and no other material's, passivant's or step's energy was checked. r²SCAN's anharmonic X–H stretches were on average 2.6% from 12 measured ones, some of them on free surfaces. That failed our check, as it did no better between like cases than predicting no change. Against 10 measured levels of dangling bonds at Si and SiC under SiO₂, HSE06 was 0.58 eV off on average (28% of the gap). That failed our check, as it did no better between like cases than predicting no change. On Si its +1/0 levels were on average 0.31 eV too low (28%), and its 0/−1 levels 0.13 eV too high (12%). On SiC those of a C adatom over a second-layer C, which may not be the measured centre, were 2.01 eV too high (62%). Against 46 measured levels of main-group defects in bulk crystals, placed in the middle of such stacks' channels, HSE06 gave a value for 43, and was 0.13 eV off on average (7% of the gap). That missed our marks, but beat predicting no change between like cases. Against 24 measured levels of transition metals placed likewise, HSE06 was 0.18 eV off on average (13% of the gap). That passed our check. Against 9 measured levels in insulators, which are less surely assigned, HSE06 gave a value for 7, and was 0.54 eV off on average (8% of the insulator's calculated gap), mostly too low. That missed our marks, but beat predicting no change between like cases. Against 36 measured valence offsets at insulators, HSE06 was 0.73 eV off on average (36% of their size), mostly too low. That missed our marks, but beat predicting no change between like cases. HSE06's isotropic hyperfine couplings were a median of 22% from 9 measured ones. That missed our marks, but beat predicting no change between like cases. For SiO₂ on relaxed Si₀.₅Ge₀.₅(001), the HSE06 barrier for electrons from Si₀.₅Ge₀.₅ into amorphous SiO₂, as a mean over its interfaces, is 0.82 eV (27%) under one laboratory's measurement. "], "members": [{"member": "F", "HSE06": 0.5, "HISS": 0.74, "TASK": 0.23, "r²SCAN": 0.28}, {"member": "H", "HSE06": 0.38, "HISS": 0.6, "TASK": 0.15, "r²SCAN": 0.15}], "agreement": {"margin": 0.05, "HISS against HSE06": {"on_each_member's_sign": {"agree": 2, "disagree": 0}, "on_each_pair's_order": {"agree": 1, "disagree": 0}, "mean_difference": 0.23, "mean_absolute_difference_as_percent_of_the_mean_size": 52.3, "mean_absolute_difference_in_changes_between_members_as_percent_of_their_mean_size": 16.7}, "TASK against HSE06": {"on_each_member's_sign": {"agree": 2, "disagree": 0}, "on_each_pair's_order": {"agree": 1, "disagree": 0}, "mean_difference": -0.25, "mean_absolute_difference_as_percent_of_the_mean_size": 56.8, "mean_absolute_difference_in_changes_between_members_as_percent_of_their_mean_size": 33.3}, "r²SCAN against HSE06": {"on_each_member's_sign": {"agree": 2, "disagree": 0}, "on_each_pair's_order": {"agree": 1, "disagree": 0}, "mean_difference": -0.225, "mean_absolute_difference_as_percent_of_the_mean_size": 51.1, "mean_absolute_difference_in_changes_between_members_as_percent_of_their_mean_size": 8.3}}}, {"quantity": "the level 0/−1 with the passivant, in eV over the valence edge of Si₀.₅Ge₀.₅", "methods_and_checks": ["Plane-wave PAW DFT, with waves that fade out about a cutoff of 510 eV and end at 561, the one k-point (¼, ¼, ¼) and 0.01 eV of Gaussian smearing. The meta-GGA r²SCAN and the screened hybrid HSE06 each relaxed all the atoms, at a fixed lattice. The learned potential PET-MAD proposed the forms. Each defect is in its lowest held charge, and a group such as OH is whole unless a note says otherwise. A layer's band edges are calculated apart, in the same functional on a k-mesh, and lined up by the potential at its inner atoms. They are the bulk material's, and lack a thin layer's confinement, though a monolayer's are those of the lone sheet. A crystal's have r²SCAN's shift from spin–orbit coupling, which nothing else has, and a glass's lie in the tails of its bands. Against 10 measured activation energies of H₂'s reaction with dangling bonds and of the H's loss, with zero-point terms, HSE06 was 0.35 eV off on average (16% of their size). That missed our marks, but beat predicting no change between like cases. The others' mean misses were: HISS 0.36 eV (17%), r²SCAN 0.39 eV (18%). At the Si and Ge of a channel, its barriers counted from H₂ in the gas were on average 0.33 eV too low (21%), and its energies to free an H atom 0.48 eV too high (18%). Some of the measured barriers count from H₂ dissolved in the oxide, which could move that first error by 0.1 eV (6%) either way. Those are all in Si, SiGe, SiC or SiO₂, and no other material's, passivant's or step's energy was checked. r²SCAN's anharmonic X–H stretches were on average 2.6% from 12 measured ones, some of them on free surfaces. That failed our check, as it did no better between like cases than predicting no change. Against 10 measured levels of dangling bonds at Si and SiC under SiO₂, HSE06 was 0.58 eV off on average (28% of the gap). That failed our check, as it did no better between like cases than predicting no change. On Si its +1/0 levels were on average 0.31 eV too low (28%), and its 0/−1 levels 0.13 eV too high (12%). On SiC those of a C adatom over a second-layer C, which may not be the measured centre, were 2.01 eV too high (62%). Against 46 measured levels of main-group defects in bulk crystals, placed in the middle of such stacks' channels, HSE06 gave a value for 43, and was 0.13 eV off on average (7% of the gap). That missed our marks, but beat predicting no change between like cases. Against 24 measured levels of transition metals placed likewise, HSE06 was 0.18 eV off on average (13% of the gap). That passed our check. Against 9 measured levels in insulators, which are less surely assigned, HSE06 gave a value for 7, and was 0.54 eV off on average (8% of the insulator's calculated gap), mostly too low. That missed our marks, but beat predicting no change between like cases. Against 36 measured valence offsets at insulators, HSE06 was 0.73 eV off on average (36% of their size), mostly too low. That missed our marks, but beat predicting no change between like cases. HSE06's isotropic hyperfine couplings were a median of 22% from 9 measured ones. That missed our marks, but beat predicting no change between like cases. For SiO₂ on relaxed Si₀.₅Ge₀.₅(001), the HSE06 barrier for electrons from Si₀.₅Ge₀.₅ into amorphous SiO₂, as a mean over its interfaces, is 0.82 eV (27%) under one laboratory's measurement. "], "members": [{"member": "F", "note": "In HSE06 these two charges are never the lowest together.", "HSE06": 0.49, "HISS": 0.79, "TASK": 0.42, "r²SCAN": 0.31}, {"member": "H", "note": "In HSE06 these two charges are never the lowest together.", "HSE06": 0.17, "HISS": 0.48, "TASK": -0.08, "r²SCAN": -0.06}], "agreement": {"margin": 0.05, "HISS against HSE06": {"on_each_member's_sign": {"agree": 2, "disagree": 0}, "on_each_pair's_order": {"agree": 1, "disagree": 0}, "mean_difference": 0.305, "mean_absolute_difference_as_percent_of_the_mean_size": 92.4, "mean_absolute_difference_in_changes_between_members_as_percent_of_their_mean_size": 3.1}, "TASK against HSE06": {"on_each_member's_sign": {"agree": 1, "disagree": 1}, "on_each_pair's_order": {"agree": 1, "disagree": 0}, "mean_difference": -0.16, "mean_absolute_difference_as_percent_of_the_mean_size": 48.5, "mean_absolute_difference_in_changes_between_members_as_percent_of_their_mean_size": 56.3}, "r²SCAN against HSE06": {"on_each_member's_sign": {"agree": 1, "disagree": 1}, "on_each_pair's_order": {"agree": 1, "disagree": 0}, "mean_difference": -0.205, "mean_absolute_difference_as_percent_of_the_mean_size": 62.1, "mean_absolute_difference_in_changes_between_members_as_percent_of_their_mean_size": 15.6}}}]}